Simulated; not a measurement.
{"formula": "LuTiO3", "space_group": "Cc", "property": "surface energy and band edges", "of": {"face": "(0 0 1)", "terminations": ["2 O, with O at 0.10 Å beneath it as cut", "2 O, with 3 Ti at 0.26 Å beneath it as cut"]}, "method": {"name": "r²SCAN+U (U = 1.4 eV on Ti) on a slab", "program": "dft"}, "notes": ["The cut breaks 9.6 Ti–O (1.95 to 2.03 Å) and 6.4 Lu–O (2.44 to 2.52 Å) bonds per nm², for the two new faces together.", "The slab's two sides differ, so its energy and stress are their means, and any pair of numbers is in the order of the terminations.", "With a U, the d or f electrons at a face may have several states, and no other was sought.", "The slab is bare and stoichiometric. A learned potential (PET-OMat) chose its cut.", "The remaining notes are on the crystal's structure and ground state.", "r²SCAN+U can choose the wrong magnetic order, or give one to a crystal that really has none.", "A U can give moments to a compound with one d electron that really has none, as it does the metal SrVO₃, and VO₂, whose ions really pair."], "caution": "Some of these results are doubtful; see the notes after them.", "values": {"mean_surface_energy_J_per_m2": null, "ionisation_energy_eV": null, "electron_affinity_eV": null}, "structure": {"cell": {"a": 10.385, "b": 5.989, "c": 11.792, "beta": 90.39}, "sites": [["Lu", "4a", 0, 0.0035, 0], ["Lu", "4a", 0.1619, 0.4967, 0.4563], ["Lu", "4a", 0.328, 0.0053, 0.0021], ["Ti", "4a", 0.1852, 0.1874, 0.7325], ["Ti", "4a", 0.3307, 0.384, 0.2326], ["Ti", "4a", 0.4721, 0.1896, 0.7332], ["O", "4a", 0.0061, 0.0061, 0.7134], ["O", "4a", 0.0082, 0.347, 0.0707], ["O", "4a", 0.1553, 0.4873, 0.2599], ["O", "4a", 0.1634, 0.1467, 0.9023], ["O", "4a", 0.1647, 0.1937, 0.561], ["O", "4a", 0.317, 0.357, 0.0684], ["O", "4a", 0.3311, 0.0185, 0.2086], ["O", "4a", 0.346, 0.3199, 0.3925], ["O", "4a", 0.4795, 0.1804, 0.8968]], "relaxed_in": "r²SCAN+U (U = 1.4 eV on Ti)", "starting_structure": "a guess, made by putting other elements into another crystal's structure, and relaxing or resizing it with learned potentials", "slab": {"atoms": 60, "thickness_A": 23.6, "surface_cell": {"a": 5.99, "b": 5.99, "gamma": 120.1}}}, "ground_state": {"method": "r²SCAN+U", "program": "dft", "energy_above_hull_meV_per_atom": 10, "magnetic_order": "ferromagnetic", "kind_of_order_is_decided_in_this_method": false}, "notes_on_the_results": {"notes": ["Those differ slightly, which adds to the error of any difference between the runs, and can by itself fail a check.", "As cut, the slab has an electric field inside, from a polar cut or from charge that passes between its sides, and it wasn't relaxed. Another termination of this face needn't have one. Such a field tilts a slab's levels, and makes its energy depend on its thickness. Its electrons may also have filled other orbitals than the crystal's, which can itself give a field. So its figures are unreliable, and none is given as a value.", "The remaining notes are on the crystal's structure and ground state.", "Learned potentials relaxed some other structures of this formula and put them higher, and DFT didn't calculate them, so one may still be lower.", "The magnetic order is undecided, since the lowest states are too close to rank with confidence."], "on_the_method": {"known_error": "None applies, since it gives no value."}}, "run_times": {"this_property": ["The learned potential PET-OMat, first guess at the structure, which DFT may not use (30 atoms): 10 s on 4 vCPUs (AMD EPYC).", "The learned potential PET-OMat, screening and relaxations of candidate slabs, 9 runs: from 10 s (at most 96 atoms) to 7.4 min (at most 96 atoms, 11 faces) on 16 vCPUs (AMD EPYC), summing to 23 min.", "r²SCAN+U single point, 16 runs (spin-polarised): from 48 s (30 atoms, 75 k-points) to 30 min (180 atoms, 9 k-points, cell with vacuum) on 16 vCPUs (Intel Xeon), summing to 2.8 h.", "r²SCAN+U single point, 4 runs (spin-polarised, cell with vacuum): from 14 min (90 atoms, 50 k-points) to 2.7 h (180 atoms, 30 k-points) on 32 vCPUs (Intel Xeon), summing to 6.8 h.", "r²SCAN+U single point, 4 runs (spin-polarised, cell with vacuum): from 84 min to 2.6 h (both of those: 150 atoms, 15 k-points) on 32 vCPUs (Intel Xeon), summing to 8.3 h.", "r²SCAN+U single point (60 atoms, 25 k-points, spin-polarised, cell with vacuum): 54 min on 16 vCPUs (Intel Xeon).", "r²SCAN+U relaxation in a fixed cell, 5 runs (spin-polarised): from 4.8 min (30 atoms, 108 k-points, 6 steps) to 69 min (120 atoms, 6 k-points, cell with vacuum, 28 steps) on 16 vCPUs (Intel Xeon), summing to 2.2 h.", "r²SCAN+U relaxation in a fixed cell, 3 runs (spin-polarised, cell with vacuum): from 22 min (90 atoms, 8 k-points, 17 steps) to 45 min (180 atoms, 6 k-points, 9 steps) on 32 vCPUs (Intel Xeon), summing to 96 min.", "r²SCAN+U single point with band energies, 3 runs (spin-polarised): from 28 s (30 atoms, 24 k-points, bands at 1 k-point) to 17 min (180 atoms, 9 k-points, bands at 14 k-points, cell with vacuum) on 16 vCPUs, summing to 18 min.", "r²SCAN+U single point, out of memory (150 atoms, 50 k-points, spin-polarised, cell with vacuum): 31 s on 32 vCPUs (Intel Xeon).", "HSE06 single point with band energies (30 atoms, 24 k-points, bands at 3 k-points, spin-polarised): 2.2 min on 16 vCPUs (AMD EPYC).", "Together these used 643 vCPU-hours.", "These runs were for 8 cuts of its faces together."]}}